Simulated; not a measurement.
{"formula": "Sr2CaP2", "space_group": "Cmc2_1", "property": "Bader charges", "method": {"name": "r²SCAN+rVV10, with Bader's analysis of the density", "program": "our DFT code", "known_error": "In our tests on over 100 crystals, our DFT code's and VASP's mean charges of an element differed by 0.01 e in the median, and by about 0.3 e at most, in perchlorates, where our DFT code's match a calculation with all the electrons."}, "notes": ["Sites are numbered by element in the order of the structure's list, and are given only where an element's atoms differ by 0.05 e or more.", "A Bader charge is not an oxidation state: in a salt it's usually smaller, and in an alloy it also counts how the atoms share the space.", "Our own script averages the atoms' charges, and gives any maximum of the density on a bond between two like atoms of a non-metal or metalloid to those atoms.", "The remaining notes are on the crystal's structure and ground state.", "The gap in r²SCAN+rVV10 is typically 20 to 30% too narrow, by our tests."], "values": {"mean_charges_e": {"Sr": 1.42, "Ca": 1.34, "P": -2.09}, "charges_of_unlike_sites_e": {"Sr1": 1.39, "Sr2": 1.45}, "mean_basin_volumes_Å3": {"Sr": 21.8, "Ca": 14.7, "P": 45.1}}, "structure": {"cell": {"a": 4.49, "b": 17.116, "c": 7.728}, "sites": [["Sr", "4a", 0, 0.0436, 0], ["Sr", "4a", 0, 0.2034, 0.3419], ["Ca", "4a", 0, 0.4033, 0.1477], ["P", "4a", 0, 0.1792, 0.7453], ["P", "4a", 0, 0.4407, 0.7902]], "relaxed_in": "r²SCAN+rVV10", "starting_structure": "a calculated one, made by putting other elements into a structure from the Materials Project or the Crystallography Open Database and relaxing it with the learned potential PET-OMat"}, "ground_state": {"method": "r²SCAN+rVV10", "program": "our DFT code", "energy_above_hull_meV_per_atom": 23, "magnetic_order": "none"}, "run_times": {"this_property": ["Our DFT code, r²SCAN+rVV10 single point with Bader charges (10 atoms, 160 k-points): 35 s on 4 vCPUs (AMD EPYC)."]}}